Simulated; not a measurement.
{"formula": "YMoN3", "space_group": "C2/c", "property": "electronic permittivity and Born charges", "method": {"name": "HSE06 perturbation theory, with the ions held, on the structure from r²SCAN", "program": "dft", "known_error": "In our tests of HSE06 on 19 crystals without moments, the electronic permittivity was typically 2% from the measured one, and at worst 35% too low."}, "notes": ["The indices and the reflectance, at normal incidence, hold well below the gap and above the vibrations, and the polarisability is by Clausius and Mossotti's relation. A single permittivity is a mean over directions, and the single index and the reflectance follow from the mean electronic permittivity. The principal indices are listed lowest first, and the birefringence is their spread.", "Tensors have x along a and y in the plane of a and b, and a Born tensor is that of the atom at its site's listed position, with a row for each direction of the field. An element's sites are numbered in the structure's order.", "The structure's stability wasn't tested in HSE06.", "The remaining notes are on the crystal's structure and ground state.", "The gap in r²SCAN is typically 20 to 30% too narrow, by our tests."], "caution": "Some of these results are doubtful; see the notes after them.", "structure": {"cell": {"a": 10.925, "b": 9.395, "c": 6.199, "beta": 110.72}, "sites": [["Y", "4e", 0, 0.0871, 0.25], ["Y", "4e", 0, 0.698, 0.25], ["Mo", "8f", 0.2097, 0.4078, 0.2359], ["N", "8f", 0.1107, 0.1117, 0.6523], ["N", "8f", 0.1344, 0.2414, 0.1515], ["N", "8f", 0.1417, 0.495, 0.4532]], "relaxed_in": "r²SCAN", "starting_structure": "a calculated one from the Materials Project"}, "values": {"electronic_permittivity": 6.7, "refractive_index": 2.59, "principal_refractive_indices": [2.494, 2.553, 2.714], "birefringence": 0.22, "reflectance_below_the_gap": 0.196, "electronic_polarisability_Å3_per_formula_unit": 11.6, "electronic_permittivity_tensor": [[6.53, 0, 0.11], [0, 6.22, 0], [0.11, 0, 7.35]], "born_charges_e": [{"site": "Y1", "mean": 4.7, "tensor": [[5.03, 0, 0.31], [0, 4.77, 0], [0.27, 0, 4.29]]}, {"site": "Y2", "mean": 3.71, "tensor": [[4.15, 0, 0.92], [0, 3.64, 0], [0.65, 0, 3.35]]}, {"site": "Mo", "mean": 5.01, "tensor": [[4.71, 0.47, -0.21], [-0.58, 3.9, 0.35], [-0.19, 0.51, 6.41]]}, {"site": "N1", "mean": -3.22, "tensor": [[-4.79, 0.31, -1.14], [0.63, -2.25, 0.38], [-1.35, -0.04, -2.62]]}, {"site": "N2", "mean": -2.71, "tensor": [[-2.39, -1.97, -0.53], [-1.52, -3.63, -0.62], [-0.34, -0.53, -2.11]]}, {"site": "N3", "mean": -3.28, "tensor": [[-2.12, 1.07, 1.27], [0.91, -2.23, -1.69], [1.42, -2.36, -5.5]]}]}, "ground_state": {"method": "r²SCAN", "program": "dft", "energy_above_hull_meV_per_atom": 0, "magnetic_order": "none"}, "notes_on_the_results": {"notes": ["The field's k-mesh was a little too coarse. So HSE06's response is corrected by two thirds of the change that r²SCAN shows from that mesh to a converged one, since HSE06's electronic permittivity changed by about that share in our tests. Uncorrected, the mean electronic permittivity is 6.61."]}, "run_times": {"this_property": ["HSE06 single point (20 atoms, 18 k-points): 44 s on 16 vCPUs (AMD EPYC).", "HSE06 DFPT permittivity and Born charges with their ground state (20 atoms, 18 k-points): 14 min on 16 vCPUs (AMD EPYC).", "r²SCAN DFPT permittivity and Born charges with their ground state, 2 runs (20 atoms): 62 s (18 k-points) and 3.2 min (48 k-points, 192-point k-mesh for the field's response in a reduced basis) on 16 vCPUs (AMD EPYC).", "Together these used 5.0 vCPU-hours."]}}